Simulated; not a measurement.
{"formula": "La5InGe2", "space_group": "I4/mcm", "property": "magnetic ground state among collinear orders", "method": {"name": "r²SCAN", "program": "dft", "known_error": "On metals with no moment on V to Ni or in an f shell in our tests, it told rightly whether a magnet has a net moment or is an antiferromagnet in 4 of 7, gave moments to 7 of 18 that have no magnetic order, and made weak magnets' moments several times too large. Its competing phases and elements may have used any of our builds. Put on one zero, their energies agreed within 0.13 meV per atom in nine of ten, but about one magnetic run in fifty ended in another state."}, "notes": ["The moments are spins alone, and a site's is that within a sphere whose radius is about 0.4 of its atom's shortest bond.", "A label such as La1 counts that element's sites, in the structure's order.", "The polarisation is averaged over about 0.1 eV."], "caution": "Some of these results are doubtful; see the notes after them.", "values": {"magnetic_order": "ferromagnetic", "kind_of_order_is_decided_in_this_method": false, "net_moment_μB_per_formula_unit": 1.81, "magnetisation_T": 0.083, "site_moments_μB": {"La1": 0.08, "La2": 0.14, "In": -0.05, "Ge": -0.04}, "spin_polarisation_at_fermi_level_percent": 58, "list_of_orders": [{"order": "parallel spins", "energy_meV_per_magnetic_atom": 0}, {"order": "no moments", "energy_meV_per_magnetic_atom": 17.9}]}, "structure": {"cell": {"a": 8.364, "c": 14.584}, "sites": [["La", "4c", 0, 0, 0], ["La", "16l", 0.1611, 0.6611, 0.1393], ["In", "4a", 0, 0, 0.25], ["Ge", "8h", 0.3549, 0.8549, 0]], "relaxed_in": "r²SCAN", "starting_structure": "a calculated one from the Alexandria database"}, "ground_state": {"method": "r²SCAN", "program": "dft", "energy_above_hull_meV_per_atom": 21}, "notes_on_the_results": {"notes": ["A rougher run with slight opposed spins ended close enough in energy to parallel spins that those may not be the lowest, so the kind of order isn't decided.", "By their coarse meshes of k-points, the list's energies can be several meV off.", "DFT often gives a metal weak moments that the real one lacks, so this one's may not be real.", "This is the lowest state found from seven collinear starts. The list's distances and energies, per La, are from rougher runs with fewer k-points, on the structure relaxed from parallel spins. With the two compared states relaxed and with the full k-points, the best other state lies 15.2 meV per La higher. One rougher run, whose opposed spins are slight within the atomic spheres, ended 6.3 meV per La above parallel spins, and isn't counted among the other states. So parallel spins may lead by less or not at all."]}}